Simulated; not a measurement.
{"formula": "CaCePa2O8", "space_group": "I-4m2", "property": "band gap", "method": {"name": "HSE06, without phonons or spin–orbit coupling, but for the values that name the coupling", "program": "dft", "known_error": "In our three tests on gaps that end in an empty f level, HSE06 without spin–orbit coupling lay 0 to 1.1 eV above the measured optical gap."}, "notes": ["The change that spin–orbit coupling makes to the gap is from HSE06 made self-consistent with it.", "The remaining notes are on the crystal's structure and ground state.", "Few compounds of Pa have been made, so a missing competing phase is likelier than usual."], "structure": {"cell": {"a": 5.403, "c": 10.734}, "sites": [["Ca", "2a", 0, 0, 0], ["Ce", "2c", 0, 0.5, 0.25], ["Pa", "2b", 0, 0, 0.5], ["Pa", "2d", 0, 0.5, 0.75], ["O", "16j", 0.2364, 0.2453, 0.6272]], "relaxed_in": "r²SCAN", "starting_structure": "a calculated one from the Alexandria database"}, "values": {"band_gap_eV": 3.53, "gap_type": "direct", "valence_top_at": "Γ", "conduction_bottom_at": "Γ", "least_direct_gap_eV": 3.53, "band_gap_with_spin_orbit_eV": 3.46, "least_direct_gap_with_spin_orbit_eV": 3.46}, "ground_state": {"method": "r²SCAN", "program": "dft", "energy_above_hull_meV_per_atom": 0, "band_gap_eV": 2.18, "band_gap_with_spin_orbit_eV": 2.1, "magnetic_order": "none"}, "run_times": {"this_property": ["HSE06 single point with band energies (12 atoms, 75 k-points, bands at 7 k-points): 90 s on 16 vCPUs (Intel Xeon).", "HSE06 single point (12 atoms, 3×3×3 k-mesh): 9 s on 16 vCPUs (AMD EPYC).", "HSE06+SOC single point (12 atoms, 3×3×3 k-mesh): 80 s on 16 vCPUs (Intel Xeon).", "Together these used 48 vCPU-minutes."]}}